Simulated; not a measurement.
{"formula": "Lu4Rh7Ge6", "space_group": "Im-3m", "property": "orbital make-up of the electronic states", "method": {"name": "r²SCAN, with Löwdin's projections of the states", "program": "our DFT code", "known_error": "In our tests on 61 crystals, our DFT code and VASP agreed within 0.05 eV on a centre and 1 point on a share nine times in ten, but another choice of orbitals often changes a share by 10 to 60% of itself, and typically moves a centre by 0.1 eV, or by 0.3 for an early metal's d and 0.7 for a metal's p."}, "notes": ["Our DFT code projects the states on free atoms' orbitals, made orthogonal by Löwdin's method, and our own script averages over energy, so counts and shares are approximate.", "A shell's centre is the mean energy of the middle 80% of its filled states, over all its element's atoms, and its marks are the means around their 10% and 90% points. Its count includes its share of the bonds, so a formally empty shell has one too.", "Energies are from the Fermi level, and states are counted down to −12 eV, or −17 for Lu 5d, Ge 4s and Ge 4p. A shell may have gaps between its marks, so its centre is a mean and needn't be a level. Weight in a distant band can pull a mark far out, and the centre too.", "Densities of states are of both spins, and are converged to about 5%, except beside narrow peaks and in dips. Those at the Fermi level are averaged over about 0.1 eV, so beside a steep edge they take in its tail.", "The rest of the states lies in shells that aren't named, such as most elements' outer s, or in no orbital, as between the atoms. Most metals' empty p shells aren't projected on, so their neighbours' counts and shares take in part of that weight.", "The d shell of Lu is wide enough to take in part of the neighbours' states, so its weight in the filled states and at the Fermi level can be too high.", "r²SCAN puts Lu's filled 4f levels too high, so their centre is too shallow.", "These states are calculated without spin–orbit coupling, which would split Lu 4f."], "structure": {"cell": {"a": 8.258}, "sites": [["Lu", "8c", 0.25, 0.25, 0.25], ["Rh", "2a", 0, 0, 0], ["Rh", "12d", 0.25, 0, 0.5], ["Ge", "12e", 0.319, 0, 0]], "relaxed_in": "r²SCAN", "starting_structure": "a measured one from the Crystallography Open Database"}, "values": {"filled_shells": {"Lu 5d": {"electrons_per_atom": 2.1, "centre_eV": -3.32, "lower_mark_eV": -8.4, "upper_mark_eV": -0.7}, "Lu 4f": {"electrons_per_atom": 14.0, "centre_eV": -4.7, "lower_mark_eV": -4.8, "upper_mark_eV": -4.6}, "Rh 4d": {"electrons_per_atom": 8.3, "centre_eV": -2.74, "lower_mark_eV": -4.8, "upper_mark_eV": -1.1}, "Ge 4s": {"electrons_per_atom": 1.3, "centre_eV": -9.21, "lower_mark_eV": -10.6, "upper_mark_eV": -4.9}, "Ge 4p": {"electrons_per_atom": 2.8, "centre_eV": -3.39, "lower_mark_eV": -5.8, "upper_mark_eV": -0.8}}, "states_at_the_fermi_level_per_eV_per_atom": 0.44, "mean_states_per_eV_per_atom_in_ranges_from_the_fermi_level": {"−1.5 to 0 eV": 0.69, "−0.3 to 0 eV": 0.49, "0 to 0.3 eV": 0.29, "0 to 1.5 eV": 0.33}, "shares_at_the_fermi_level_percent": {"Rh 4d": 41, "Lu 5d": 25, "Ge 4p": 22, "Ge 4s": 2, "the rest": 10}, "states_at_the_fermi_level_per_eV_per_atom_of_its_element": {"Lu 5d": 0.47, "Lu 4f": 0.002, "Rh 4d": 0.43, "Ge 4s": 0.028, "Ge 4p": 0.27}}, "ground_state": {"method": "r²SCAN", "program": "our DFT code", "energy_above_hull_meV_per_atom": 0, "magnetic_order": "none"}, "notes_on_the_results": {"notes": ["Within 1.5 eV of the Fermi level the density of states, per eV and atom and averaged over about 0.1 eV, is highest (1.48) at −1.30 eV. Within 1.5 eV of the Fermi level it is lowest (0.25) at +0.25 eV."]}, "run_times": {"this_property": ["Our DFT code, r²SCAN single point with density of states (17 atoms, 6×6×6 k-mesh, 11×11×11 k-mesh for the density of states): 26 s on 16 vCPUs (AMD EPYC)."]}}